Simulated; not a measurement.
{"formula": "CoC2O4·2H2O", "space_group": "C2/c", "property": "magnetic ordering temperature, exchange couplings and magnons", "method": {"name": "r²SCAN+U+rVV10 (U = 2.3 eV on Co) fit to collinear orders' energies, with a classical Monte Carlo", "program": "The DFT code and UppASD 6.0.2", "known_error": "On oxides and fluorides with a U it was mostly too low, and came within a quarter of the measured ordering temperature for 7 of 9 in our first test but only 1 of 11 in a second, where it gave 0.1 to 2 times the measured one, and it was far too high for a ferromagnetic iodide."}, "notes": ["The couplings are from the energies of collinear orders, with the relaxed crystal held. 14 runs were made, in cells of up to 104 atoms. The k-meshes have 12 to 24 points.", "The Curie–Weiss temperature is much rougher than an ordering temperature, and can have the wrong sign where couplings compete.", "A coupling's neighbours are the number of such pairs that an atom of its first site has, on average.", "With the same couplings, quantum spins S would have mean-field and Curie–Weiss temperatures (S + 1)/S times as large as these classical ones.", "With a U the couplings and magnons may still be too strong. Classical spins order too low, which can hide that in the temperature.", "The remaining notes are on the crystal's structure and ground state.", "In our tests on oxides, the gap in r²SCAN with a U missed measured ones by 0.5 eV on average, and was about as often too wide as too narrow.", "r²SCAN+U+rVV10 can choose the wrong magnetic order, or give one to a crystal that really has none."], "caution": "Some of these results are doubtful; see the notes after them.", "structure": {"cell": {"a": 11.061, "b": 5.441, "c": 9.382, "beta": 124.47}, "sites": [["Co", "4e", 0, 0.0605, 0.25], ["H", "8f", 0.1681, 0.1531, 0.1434], ["H", "8f", 0.2307, 0.3784, 0.6522], ["C", "8f", 0.0511, 0.4382, 0.8505], ["O", "8f", 0.0885, 0.3565, 0.4247], ["O", "8f", 0.0888, 0.2327, 0.9235], ["O", "8f", 0.1837, 0.0559, 0.2403]], "relaxed_in": "r²SCAN+U+rVV10 (U = 2.3 eV on Co)", "starting_structure": "a measured one from the Crystallography Open Database"}, "values": {"neel_temperature_K": null, "mean_field_temperature_K": 23, "curie_weiss_temperature_K": -24, "model_keeps_the_order": true, "magnon_bandwidth_meV": 4.1, "fastest_magnon_speed_km_per_s": 3.3, "mean_spins_with_what_they_induce_μB": {"Co": 3.0}, "chief_couplings": [{"pair": "Co–Co", "distance_Å": 5.24, "neighbours": 2, "spins": "opposed", "J_meV": -0.03}, {"pair": "Co–Co", "distance_Å": 5.44, "neighbours": 2, "spins": "opposed", "J_meV": -3.01}, {"pair": "Co–Co", "distance_Å": 5.89, "neighbours": 1, "spins": "parallel", "J_meV": -0.02}]}, "ground_state": {"method": "r²SCAN+U+rVV10", "program": "dft", "energy_above_hull_meV_per_atom": 41, "magnetic_order": "antiferromagnetic"}, "notes_on_the_results": {"notes": ["They are fitted to E = −Σ J e·e over pairs of unit vectors, so a positive J favours parallel spins. There are 7 couplings, out to 5.9 Å, which take in those of longer bonds. Of the couplings, 3 are too small to tell from none, and taken as none. The fit misses the energies by 0.01 meV per spin, where those energies span 6.1 meV per spin.", "All of one atom's couplings add up to: Co +6.06 meV. In such a sum each counts as positive where it favours this order. In the model, parallel spins lie 6.1 meV per spin above this order, with the structure held.", "In the model this order is stable against every small turn, so no spiral, canting or other order lies lower.", "In a classical Monte Carlo (UppASD) it orders at 1.9 K, against 23 K in mean field. Its couplings of over a twentieth of the strongest join the spins only into chains. The Monte Carlo's figure then rests on what little holds the order together, and on the shape of the sample that was simulated, so it isn't given as a value. Whether and where the real crystal orders would also depend on quantum fluctuations and on the anisotropy, which is left out.", "The magnons are from linear spin-wave theory without anisotropy. The long waves' speed in the slowest direction couldn't be settled.", "The remaining notes are on the crystal's structure and ground state.", "Its volume ends 6% smaller than in the measured structure from which it began. The calculation leaves out thermal and zero-point expansion."]}, "run_times": {"this_property": ["r²SCAN+U+rVV10 single point, 14 runs (spin-polarised): from 28 s (52 atoms, 24 k-points) to 65 s (104 atoms, 12 k-points) on 16 vCPUs (AMD EPYC), summing to 11 min.", "UppASD, classical Heisenberg Monte Carlo temperature scan with the model's ground state and spin waves (4 spins and 10 couplings per cell, supercells of some thousands of spins): 31 s on 16 vCPUs (AMD EPYC).", "Together these used 3.1 vCPU-hours."]}}